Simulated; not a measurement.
{"conductor": "Al3Sc (L12)", "boundary": "Σ5 (310)[001] symmetric tilt boundary", "disorientation_deg": 36.9, "guest": "Mg in place of Sc", "series": ["The resistance that guests add to the Σ5 (310)[001] symmetric tilt boundary of Al3Sc (L12)", "The resistance that Mg adds to conductors' grain boundaries"], "method": "Landauer transmission at zero bias between two semi-infinite perfect crystals, from plane-wave PAW DFT in our DFT code, in r²SCAN, PBEsol and LAK (the meta-GGA of Lebeda, Aschebrock and Kümmel), all on one structure. The junction's potential comes from a slab of 156 atoms, with about 15 Å or more of each crystal, k-points that span 38 Å or more, a Gaussian smearing of 0.1 eV and no search for lower electronic states. Each crystal's potential comes from a bulk run of its own. The plane waves fade out smoothly around 330 eV in r²SCAN, 300 eV in PBEsol and 570 eV in LAK. The conductance per area, G, is averaged over the electrons' energies at 300 K, with the atoms at rest, and is summed over 634 inequivalent k-points in r²SCAN, which the program refined. With G₁ and G₂ the perfect crystals' ballistic conductances, the specific resistance is 1/G − (1/G₁ + 1/G₂)/2, a formula that takes the arriving electrons' directions to be randomised. 1 fΩ m² is 10⁻¹⁵ Ω m². Those sizes and methods are of the cell with 1.89 guests per nm². The clean boundary has the same cutoffs, in its own repeat.", "structure_found_by": "The clean boundary is flat, ordered and at 0 K. 14,203 trials on interatomic potentials, ranked by the learned potential PET-MAD, proposed its forms, at the crystal's own composition. r²SCAN relaxed the best in a periodic bicrystal, whose boundaries are about 15 Å apart, and this is the lowest that ended soundly, or the simplest that ties with it. It was then set between two perfect crystals at r²SCAN's lattice, which were held at the offset of that bicrystal's grains, and r²SCAN relaxed the 21 Å between them again, in a slab with about 7 Å or more of each. At 0.95 guests per nm², a learned potential proposed the guest's sites, r²SCAN relaxed 6 of them, and the lowest sound one was taken. Each denser cell starts from that site in a smaller repeat, with no new search, so it needn't be the lowest form at its coverage, and whether it would form wasn't calculated. Every cell was relaxed as a bicrystal with guests at one of its two boundaries, whose grains could part and slide, and then between perfect crystals as the clean one was. The guests are an ordered array, and not a random one. The dilute guest had no moment over 0.1 μB, so no cell has spin.", "tests": "On 15 ordered grain boundaries in 11 conductors, 25 Å of each crystal in the slab changed the resistance by at most 0.5%. Relaxing a region about 10 Å thicker around each of those boundaries changed its resistance by at most 2%. As a second code, SIESTA with TBtrans repeated 200 of our smaller ordered boundaries in PBEsol, on the same structures and by the same formula. Of those, 95 had a guest, and 183 were drawn at random. It gave no result on 2 more. Our DFT code's whole resistance differed from SIESTA's by a median 1.3%, and by at most 20%. In seven null tests, in which the guest was the host's own atom in a shaken supercell, the resistance came within 1.5% of the clean boundary's, and our margin for a real change is twice that. Without the refined run, what the guests add in the main method moved by a median 0.2% of the clean boundary's resistance, and by at most 3%, in 51 cells of 19 cases. A null test at copper's coherent twin was then 3.6% off, so without that run the margin is 7% at a boundary that reflects under a tenth.", "lab_check": "We found no usable measurement of what a known amount of an impurity adds to a boundary's resistance. On elemental metals' clean boundaries this method missed its lab check, as in earlier studies, since real polycrystals resisted up to several times as much.", "the_dilute_site": {"about": "In r²SCAN, PBEsol and RPBE, on r²SCAN's structures, scaled to each method's lattice, at a fixed length and at 0 K. A negative energy favours the boundary over the guest's lowest such site in the bulk. In 20 tests, twice the area moved such an energy by about 0.04 eV on average (3 to 6% of the mean size), and by 0.2 eV at most. The lab check above isn't of these energies.", "sort": "in place of Sc", "distance_from_the_boundary's_plane_A": 0.5, "segregation_energy_eV": {"r²SCAN": -0.99, "PBEsol": -1.03, "RPBE": -0.92}}, "by_coverage": [{"guests_per_nm2": 0.95, "guests'_spacing_along_their_rows_and_between_those_A": [8.2, 12.9], "doubts": ["Some of these results are doubtful; see the notes after them."], "results": {"r²SCAN": {"specific_resistance_fOhm_m2": 1.75, "conductance_per_fOhm_m2": 0.2874, "perfect_crystal's_ballistic_conductance_per_fOhm_m2": 0.579, "percent_of_channels_reflected": 50.4, "program's_estimate_of_the_k_sum's_error_in_the_conductance_percent": 0.6}, "PBEsol": {"specific_resistance_fOhm_m2": 1.71, "conductance_per_fOhm_m2": 0.2914, "perfect_crystal's_ballistic_conductance_per_fOhm_m2": 0.582, "percent_of_channels_reflected": 49.9, "program's_estimate_of_the_k_sum's_error_in_the_conductance_percent": 0.6}, "LAK": {"specific_resistance_fOhm_m2": 1.77, "conductance_per_fOhm_m2": 0.2857, "perfect_crystal's_ballistic_conductance_per_fOhm_m2": 0.578, "percent_of_channels_reflected": 50.5, "program's_estimate_of_the_k_sum's_error_in_the_conductance_percent": 0.7}}, "clean_boundary's_specific_resistance_fOhm_m2": {"r²SCAN": 1.79, "PBEsol": 1.76, "LAK": 1.81}, "added_resistance_fOhm_m2": {"r²SCAN": -0.04, "PBEsol": -0.05, "LAK": -0.04}, "added_as_percent_of_the_clean": {"r²SCAN": -2, "PBEsol": -3, "LAK": -2}, "agreement": "The change is within our margin of 3% in every method.", "in_r²SCAN": {"guest's_neighbours_within_1.25_times_its_shortest_bonds_A": {"Al": [2.93, 2.93, 2.99, 2.99, 3.09, 3.09, 3.14, 3.22, 3.22, 3.23, 3.23, 3.23], "Sc": [3.29, 3.33]}, "widening_over_the_clean_boundary_A": -0.03, "grains'_slide_from_the_start_A": 0.06, "largest_change_in_a_distance_under_3.5_A_from_the_start_A": 0.03, "guest's_Bader_charge_e": "left out, as the program doubted its basins"}, "notes_on_the_results": {"doubts": ["In r²SCAN and PBEsol and LAK this cell or the clean one lacks the second, refined self-consistent run, so their difference is less sure."]}}, {"guests_per_nm2": 1.89, "guests'_spacing_along_their_rows_and_between_those_A": [4.1, 12.9], "doubts": ["Some of these results are doubtful; see the notes after them."], "results": {"r²SCAN": {"specific_resistance_fOhm_m2": 1.73, "conductance_per_fOhm_m2": 0.289, "perfect_crystal's_ballistic_conductance_per_fOhm_m2": 0.578, "percent_of_channels_reflected": 50.0, "program's_estimate_of_the_k_sum's_error_in_the_conductance_percent": 0.7}, "PBEsol": {"specific_resistance_fOhm_m2": 1.67, "conductance_per_fOhm_m2": 0.2947, "perfect_crystal's_ballistic_conductance_per_fOhm_m2": 0.581, "percent_of_channels_reflected": 49.3, "program's_estimate_of_the_k_sum's_error_in_the_conductance_percent": 0.8}, "LAK": {"specific_resistance_fOhm_m2": 1.77, "conductance_per_fOhm_m2": 0.2859, "perfect_crystal's_ballistic_conductance_per_fOhm_m2": 0.577, "percent_of_channels_reflected": 50.5, "program's_estimate_of_the_k_sum's_error_in_the_conductance_percent": 0.8}}, "clean_boundary's_specific_resistance_fOhm_m2": {"r²SCAN": 1.79, "PBEsol": 1.76, "LAK": 1.81}, "added_resistance_fOhm_m2": {"r²SCAN": -0.06, "PBEsol": -0.09, "LAK": -0.04}, "added_as_percent_of_the_clean": {"r²SCAN": -3, "PBEsol": -5, "LAK": -2}, "agreement": "The change is within our margin of 3% in some of the methods.", "in_r²SCAN": {"guest's_neighbours_within_1.25_times_its_shortest_bonds_A": {"Al": [2.94, 2.94, 2.98, 2.98, 3.1, 3.1, 3.16, 3.16, 3.16, 3.23, 3.25, 3.25], "Sc": [3.26, 3.35]}, "widening_over_the_clean_boundary_A": -0.05, "grains'_slide_from_the_start_A": 0.15, "largest_change_in_a_distance_under_3.5_A_from_the_start_A": 0.08, "guest's_Bader_charge_e": "left out, as the program doubted its basins"}, "notes_on_the_results": {"doubts": ["In r²SCAN and PBEsol and LAK this cell or the clean one lacks the second, refined self-consistent run, so their difference is less sure."]}}], "the_boundary": {"about": "In r²SCAN, for the clean boundary in the periodic bicrystal. A bond joins unlike atoms within 3.61 Å. An atom is disturbed if its neighbours lie, as a root mean square, over a tenth of the shortest bond from their places in either grain.", "lattice_constants_A": [4.087, 4.087, 4.087], "energy_J_m2": 0.948, "excess_volume_A3_per_A2": 0.36, "repeat's_area_A2": 52.8, "the_boundary's_plane_is": "no mirror or glide plane", "disturbed_atoms_per_nm2": 36.0, "net_bonds_missing_per_nm2": 7.6, "shortest_distances_A": {"bicrystal": {"Al–Al": 2.54, "Al–Sc": 2.85, "Sc–Sc": 3.39}, "bulk": {"Al–Al": 2.89, "Al–Sc": 2.89, "Sc–Sc": 4.09}}}, "structure_at_1.89_guests_per_nm2": {"guest's_place_among_the_atoms_between_counted_from_0": 30, "repeat_in_the_plane_A": [[4.0866, 0.0, 0.0], [0.0, 12.923, 0.0]], "lower_crystal": {"fills_the_heights_below_A": 4.191, "vectors_A": [[4.0866, 0.0, 0.0], [0.0, 12.923, 0.0], [0.0, -3.8769, 1.2923]], "atoms_A": [["Sc", 3.065, 8.667, 7.099], ["Al", 5.108, 6.728, 7.745], ["Al", 5.108, 9.313, 9.038], ["Al", 3.065, 7.374, 9.684]]}, "atoms_between_A": [["Al", 3.065, 9.958, 4.521], ["Sc", 3.065, 3.503, 4.52], ["Al", 1.022, 8.022, 5.17], ["Al", 1.022, 1.562, 5.162], ["Al", 3.065, 6.088, 5.816], ["Sc", 3.065, 12.549, 5.809], ["Al", 1.022, 4.157, 6.459], ["Al", 1.022, 10.606, 6.457], ["Al", 3.065, 2.215, 7.099], ["Sc", 3.065, 8.665, 7.126], ["Al", 1.022, 0.271, 7.735], ["Al", 1.022, 6.734, 7.759], ["Al", 3.065, 11.254, 8.386], ["Sc", 3.065, 4.799, 8.406], ["Al", 1.022, 9.312, 9.06], ["Al", 1.022, 2.863, 9.057], ["Sc", 3.065, 0.914, 9.661], ["Al", 3.065, 7.373, 9.752], ["Al", 1.022, 11.913, 10.304], ["Al", 1.022, 5.479, 10.35], ["Sc", 3.065, 9.964, 10.965], ["Al", 3.065, 3.461, 10.99], ["Al", 1.022, 1.538, 11.639], ["Al", 1.022, 8.05, 11.703], ["Al", 3.065, 12.531, 12.304], ["Sc", 3.065, 6.054, 12.379], ["Al", 1.022, 4.049, 12.651], ["Al", 1.022, 10.718, 12.819], ["Sc", 3.065, 2.268, 13.78], ["Al", 1.022, 0.228, 14.043], ["Mg", 3.065, 8.951, 14.066], ["Al", 1.022, 6.84, 14.192], ["Al", 1.022, 4.308, 15.177], ["Al", 1.022, 10.833, 15.439], ["Al", 3.065, 6.255, 15.718], ["Al", 3.065, 12.781, 15.843], ["Al", 1.022, 8.315, 16.393], ["Sc", 1.022, 1.79, 16.497], ["Al", 3.065, 3.719, 16.987], ["Al", 3.065, 10.193, 17.044], ["Sc", 1.022, 5.699, 17.709], ["Al", 1.022, 12.177, 17.802], ["Al", 3.065, 7.636, 18.344], ["Al", 3.065, 1.163, 18.404], ["Sc", 1.022, 9.561, 19.021], ["Al", 1.022, 3.118, 19.02], ["Al", 3.065, 5.055, 19.655], ["Al", 3.065, 11.517, 19.685], ["Al", 1.022, 6.989, 20.311], ["Sc", 1.022, 0.542, 20.341], ["Al", 3.065, 2.476, 20.974], ["Al", 3.065, 8.927, 20.965], ["Al", 1.022, 10.873, 21.624], ["Sc", 1.022, 4.41, 21.604], ["Al", 3.065, 12.81, 22.278], ["Al", 3.065, 6.346, 22.246], ["Al", 1.022, 1.831, 22.919], ["Sc", 1.022, 8.289, 22.907], ["Al", 3.066, 3.766, 23.556], ["Al", 3.066, 10.225, 23.56], ["Al", 1.022, 5.697, 24.198], ["Sc", 1.022, 12.164, 24.211], ["Al", 3.066, 7.635, 24.847], ["Al", 3.066, 1.181, 24.852]], "upper_crystal": {"fills_the_heights_above_A": 25.18, "vectors_A": [[-4.0866, 0.0, 0.0], [0.0, -12.923, 0.0], [0.0, 3.8769, 1.2923]], "atoms_A": [["Sc", 1.022, 4.406, 21.626], ["Al", -1.021, 6.345, 22.272], ["Al", -1.021, 3.76, 23.565], ["Al", 1.022, 5.698, 24.211]]}}, "run_times": ["r²SCAN relaxation between two leads, in our DFT code (108 atoms): 12 s on one H200.", "r²SCAN relaxation of a bicrystal and its third vector, in our DFT code, 4 runs (88 to 176 atoms): 22 to 144 s each on 32 vCPUs (AMD EPYC, AMD EPYC 9755).", "r²SCAN relaxation between two leads, in our DFT code, 2 runs (108 to 216 atoms): 96 to 230 s each on 32 vCPUs (Intel Xeon, Intel Xeon 6975P-C).", "r²SCAN transmission in our DFT code (312 atoms): 248 s on one H100.", "PBEsol transmission in our DFT code (312 atoms): 243 s on one H100.", "LAK transmission in our DFT code, 2 runs (156 to 312 atoms): 126 to 500 s each on one H100.", "r²SCAN transmission in our DFT code, 2 runs (156 atoms): 1,013 to 1,113 s each on 32 vCPUs (AMD EPYC, AMD EPYC 9755).", "PBEsol transmission in our DFT code, 2 runs (156 atoms): 1,074 to 1,255 s each on 32 vCPUs (AMD EPYC 9755, Intel Xeon).", "LAK transmission in our DFT code (156 atoms): 2,160 s on 32 vCPUs (AMD EPYC)."]}